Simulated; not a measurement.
{"formula": "MgZrSn", "space_group": "P4/nmm", "property": "orbital make-up of the electronic states", "method": {"name": "r²SCAN, with Löwdin's projections of the states", "program": "our DFT code", "known_error": "In our tests on 61 crystals, our DFT code and VASP agreed within 0.05 eV on a centre and 1 point on a share nine times in ten, but another choice of orbitals often changes a share by 10 to 60% of itself, and typically moves a centre by 0.1 eV, or by 0.3 for an early metal's d and 0.7 for a metal's p."}, "notes": ["Our DFT code projects the states on free atoms' orbitals, made orthogonal by Löwdin's method, and our own script averages over energy, so counts and shares are approximate.", "A shell's centre is the mean energy of the middle 80% of its filled states, over all its element's atoms, and its marks are the means around their 10% and 90% points. Its count includes its share of the bonds, so a formally empty shell has one too.", "Energies are from the Fermi level, and states are counted down to −17 eV. A shell may have gaps between its marks, so its centre is a mean and needn't be a level. Weight in a distant band can pull a mark far out, and the centre too.", "Densities of states are of both spins, and are converged to about 5%, except beside narrow peaks and in dips. Those at the Fermi level are averaged over about 0.1 eV, so beside a steep edge they take in its tail.", "The rest of the states lies in shells that aren't named, such as most elements' outer s, or in no orbital, as between the atoms. Most metals' empty p shells aren't projected on, so their neighbours' counts and shares take in part of that weight.", "These states are calculated without spin–orbit coupling, which would split Sn 5p."], "values": {"filled_shells": {"Zr 4d": {"electrons_per_atom": 3.3, "centre_eV": -1.73, "lower_mark_eV": -5.0, "upper_mark_eV": -0.4}, "Sn 5s": {"electrons_per_atom": 1.4, "centre_eV": -8.11, "lower_mark_eV": -9.1, "upper_mark_eV": -5.1}, "Sn 5p": {"electrons_per_atom": 3.4, "centre_eV": -2.94, "lower_mark_eV": -4.8, "upper_mark_eV": -1.5}}, "states_at_the_fermi_level_per_eV_per_atom": 0.42, "mean_states_per_eV_per_atom_in_ranges_from_the_fermi_level": {"−1.5 to 0 eV": 0.54, "−0.3 to 0 eV": 0.42, "0 to 0.3 eV": 0.46, "0 to 1.5 eV": 0.52}, "shares_at_the_fermi_level_percent": {"Zr 4d": 68, "Sn 5p": 11, "Sn 5s": 3, "the rest": 18}, "states_at_the_fermi_level_per_eV_per_atom_of_its_element": {"Zr 4d": 0.85, "Sn 5s": 0.034, "Sn 5p": 0.14}}, "structure": {"origin_choice": 2, "cell": {"a": 4.13, "c": 7.808}, "sites": [["Mg", "2a", 0.75, 0.25, 0], ["Zr", "2c", 0.25, 0.25, 0.3541], ["Sn", "2c", 0.25, 0.25, 0.7269]], "relaxed_in": "r²SCAN", "starting_structure": "a calculated one from the Alexandria database"}, "ground_state": {"method": "r²SCAN", "program": "our DFT code", "energy_above_hull_meV_per_atom": 77, "magnetic_order": "none"}, "notes_on_the_results": {"notes": ["Within 1.5 eV of the Fermi level the density of states, per eV and atom and averaged over about 0.1 eV, is highest (0.98) at −0.95 eV. It stays above half of that from −1.18 to −0.48 eV. Within 1.5 eV of the Fermi level it is lowest (0.27) at −1.40 eV."]}, "run_times": {"this_property": ["Our DFT code, r²SCAN single point with density of states (6 atoms, 405 k-points, 2,304-point k-mesh for the density of states): 54 s on 4 vCPUs (Intel Xeon)."]}}